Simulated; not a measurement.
{"formula": "FeCoB", "space_group": "Fmmm", "property": "Bader charges", "method": {"name": "r²SCAN, with Bader's analysis of the density", "program": "our DFT code", "known_error": "In our tests on over 100 crystals, our DFT code's and VASP's mean charges of an element differed by 0.01 e in the median, and by about 0.3 e at most, in perchlorates, where our DFT code's match a calculation with all the electrons."}, "notes": ["A Bader charge is not an oxidation state: in a salt it's usually smaller, and in an alloy it also counts how the atoms share the space.", "Our own script averages the atoms' charges, and gives any maximum of the density on a bond between two like atoms of a non-metal or metalloid to those atoms.", "Electrons between the atoms, as in an electride, count as an atom's unless the density has a maximum there.", "The remaining notes are on the crystal's structure and ground state.", "r²SCAN puts the magnetic metals Cr, Fe and Co too low in energy beside many of their compounds, so one that has been made can seem unstable, most of all where that element is among its competing phases.", "r²SCAN can give a metal moments that are too large, or that the real one lacks, and can choose the wrong order."], "values": {"mean_charges_e": {"Fe": 0.4, "Co": 0.13, "B": -0.54}, "mean_basin_volumes_Å3": {"Fe": 9.3, "Co": 9.7, "B": 7.5}}, "structure": {"cell": {"a": 4.163, "b": 7.084, "c": 7.185}, "sites": [["Fe", "8h", 0, 0.1645, 0], ["Co", "8i", 0, 0, 0.3334], ["B", "8f", 0.25, 0.25, 0.25]], "relaxed_in": "r²SCAN", "starting_structure": "a calculated one from the Materials Project"}, "ground_state": {"method": "r²SCAN", "program": "our DFT code", "energy_above_hull_meV_per_atom": 45, "magnetic_order": "ferromagnetic"}, "run_times": {"this_property": ["Our DFT code, r²SCAN single point with Bader charges (6 atoms, 12×12×12 k-mesh, spin-polarised): 68 s on 4 vCPUs (AMD EPYC)."]}}